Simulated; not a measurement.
{"formula": "K3NpCl7", "space_group": "Cm", "property": "band gap", "method": {"name": "HSE06, without phonons or spin–orbit coupling", "program": "dft", "known_error": "We have no test on such magnets, and in our tests on four magnetic dioxides of actinides HSE06 missed the measured gap by 0.3 eV on average."}, "notes": ["Spin–orbit coupling, which is left out, splits a partly filled f shell, and may change this gap markedly.", "Coordinates of k are in the reciprocal axes of the conventional cell.", "The remaining notes are on the crystal's structure and ground state.", "A partly filled 5f shell has several states in r²SCAN, and a calculation can end in one that is up to 0.1 eV per atom above the lowest, with another gap and another ranking of the magnetic orders.", "The ground state's moments on neptunium are the spins alone, without the orbital moments that spin–orbit coupling brings. The real moments on neptunium, and their order, may be quite different, or they may vanish.", "r²SCAN puts the filled 5f levels of neptunium too high and the empty ones too low, so the real gap may be much wider than r²SCAN's, as it was by 1.5 to 2 eV in our tests of three dioxides.", "r²SCAN+rVV10 can choose the wrong magnetic order, or give one to a crystal that really has none."], "caution": "The crystal's structure or ground state is in some doubt; see the notes after the results.", "structure": {"cell": {"a": 10.392, "b": 9.675, "c": 8.201, "beta": 123.45}, "sites": [["K", "2a", 0, 0, 0], ["K", "4b", 0.0074, 0.2679, 0.5136], ["Np", "2a", 0.4509, 0, 0.974], ["Cl", "2a", 0.1249, 0, 0.7374], ["Cl", "2a", 0.3506, 0, 0.2165], ["Cl", "2a", 0.6465, 0, 0.8586], ["Cl", "4b", 0.1366, 0.3112, 0.2346], ["Cl", "4b", 0.3608, 0.2291, 0.7534]], "relaxed_in": "r²SCAN+rVV10", "starting_structure": "a calculated one from the Alexandria database"}, "values": {"band_gap_eV": 3.21, "gap_type": "direct", "valence_top_at": "zone-boundary point k = (0, 0, 0.5)", "conduction_bottom_at": "zone-boundary point k = (0, 0, 0.5)", "least_direct_gap_eV": 3.21, "band_gap_with_spin_orbit_eV": null}, "ground_state": {"method": "r²SCAN+rVV10", "program": "dft", "energy_above_hull_meV_per_atom": 34, "band_gap_eV": 1.66, "band_gap_with_spin_orbit_eV": 1.55, "magnetic_order": "ferromagnetic", "kind_of_order_is_decided_in_this_method": false}, "notes_on_the_results": {"notes": ["Both edges belong to the majority spin.", "The conduction bands are as low at the zone-boundary point k = (1, 0, −0.5), to within 0.01 eV.", "HSE06 with spin–orbit coupling isn't set up here for magnets. The change that the coupling makes in r²SCAN+rVV10 would leave a gap of 3.10 eV, but what it does to this partly filled shell there needn't hold in HSE06.", "The remaining notes are on the crystal's structure and ground state.", "The magnetic order is undecided, since the lowest states are too close to rank with confidence. The spins lie 7.1 Å or more apart and hardly couple, so they would be paramagnetic at all but the lowest temperatures."]}, "run_times": {"this_property": ["HSE06 single point with band energies, 2 runs (11 atoms, 3×3×3 k-mesh, bands at 9 k-points, spin-polarised): 4.7 to 7.4 min each on 16 vCPUs (Intel Xeon).", "PBEsol+U single point, 2 runs (11 atoms, 2×2×2 k-mesh, spin-polarised): 27 to 58 s each on 4 vCPUs (Intel Xeon).", "PBEsol+U search for the lowest filling of the orbitals (11 atoms, 2×2×2 k-mesh, spin-polarised, light settings): 3.9 min on 4 vCPUs (Intel Xeon).", "Together these used 3.6 vCPU-hours."]}}